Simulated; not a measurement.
{"formula": "Nb2FeIr5", "space_group": "Amm2", "property": "relaxed structure and formation energy", "method": {"name": "r²SCAN", "program": "dft", "known_error": "On magnetic metals in our tests, it missed measured formation enthalpies by 0.08 eV per atom and volumes by 2% on average. Its competing phases and elements may have used any of our builds. Put on one zero, their energies agreed within 0.13 meV per atom in nine of ten, but about one magnetic run in fifty ended in another state."}, "notes": ["A learned potential took the relaxation's first steps, and DFT finished it. No distortion of lower symmetry was looked for, except any that an order of spins or orbitals brings, so the crystal may be unstable against one.", "The values with spin–orbit coupling rest on a further run, with no atom moved and the spins started along c. All the others leave it out.", "The hull is built from a list of measured and predicted phases of these elements, in the same method. Most of those were relaxed by a learned potential and then loosely by DFT, which in a few left the potential's cell as it was.", "In our tests the cohesive energies of 22 transition metals missed by 0.4 eV per atom on average, and a compound carries its elements' errors in proportion.", "The states at the Fermi level are averaged over about 0.1 eV.", "A label such as Nb1 counts that element's sites, in the structure's order.", "The formation energy is relative to bcc Nb, ferromagnetic bcc Fe and fcc Ir.", "Our list of phases has no other structure of this formula, so none was compared.", "r²SCAN puts the magnetic metals Cr, Fe and Co too low in energy beside many of their compounds, so one that has been made can seem unstable, most of all where that element is among its competing phases. In our tests, the formation energies of CoSb, Co₂P, Zr₂Co, HfCo₂, FeGe, FeSi and Cr₃Si lay about 0.1 to 0.2 eV per atom above measured ones, but those of Pt's alloys with Cr or Fe (CrPt₃, FePt, FePt₃ and Fe₃Pt) lay about as far below.", "r²SCAN can give a metal moments that are too large, or that the real one lacks, and can choose the wrong order."], "values": {"formation_energy_eV_per_atom": -0.551, "energy_above_hull_meV_per_atom": 38, "cohesive_energy_eV_per_atom": 7.19, "band_gap_eV": 0.0, "states_at_fermi_level_per_eV_per_atom": 0.59, "unenhanced_sommerfeld_coefficient_mJ_per_K2_per_mol_of_atoms": 1.39, "density_g_per_cm3": 17.04, "volume_Å3_per_atom": 14.65, "magnetic_order": "antiferromagnetic", "kind_of_order_is_decided_in_this_method": true, "net_moment_μB_per_formula_unit": 0.0, "formation_energy_with_spin_orbit_eV_per_atom": -0.547, "band_gap_with_spin_orbit_eV": 0.0, "states_at_fermi_level_with_spin_orbit_per_eV_per_atom": 0.58, "dimensions_of_bonding": 3, "is_polar": true, "nearest_neighbours_Å": {"Fe–Ir": 2.69, "Ir–Ir": 2.69, "Nb–Ir": 2.73}, "neighbours": {"Nb1": "10 Ir at 2.74 to 2.77 Å and 2 Fe at 2.77 Å [anticuboctahedron]", "Nb2": "10 Ir at 2.73 to 2.78 Å and 2 Fe at 2.78 Å [anticuboctahedron]", "Fe": "8 Ir (4 at 2.69, 2 at 2.71 and 2 at 2.80 Å) and 4 Nb (2 at 2.77 and 2 at 2.78 Å) [anticuboctahedron]", "Ir1": "8 Ir (4 at 2.70, 2 at 2.73 and 2 at 2.78 Å) and 4 Nb at 2.77 Å [anticuboctahedron]", "Ir2": "6 Ir (3 at 2.70, 2 at 2.76 and 1 at 2.83 Å), 2 Fe at 2.71 and 2.80 Å and 4 Nb (2 at 2.74, 1 at 2.75 and 1 at 2.76 Å) [anticuboctahedron]", "Ir3": "6 Ir at 2.69 to 2.85 Å, 2 Fe at 2.69 Å and 4 Nb (1 at 2.73, 2 at 2.74 and 1 at 2.78 Å) [anticuboctahedron]"}, "shortest_distances_of_other_pairs_Å": {"Nb–Nb": 3.84}, "lowest_mixture_of_other_formulas": [{"formula": "NbIr3", "space_group": "P6_3/mmc", "share_of_atoms": 0.75, "formation_energy_eV_per_atom": -0.687, "structure_is_by_analogy": true}, {"formula": "NbIr", "space_group": "Cmcm", "share_of_atoms": 0.125, "formation_energy_eV_per_atom": -0.59}, {"formula": "Fe", "share_of_atoms": 0.125}], "energy_above_that_mixture_meV_per_atom": 38}, "structure": {"cell": {"a": 4.446, "b": 5.534, "c": 9.526}, "sites": [["Nb", "2a", 0, 0, 0], ["Nb", "2b", 0.5, 0, 0.3284], ["Fe", "2a", 0, 0, 0.503], ["Ir", "2b", 0.5, 0, 0.8268], ["Ir", "4d", 0, 0.2443, 0.7492], ["Ir", "4e", 0.5, 0.2427, 0.5779]], "relaxed_in": "r²SCAN", "before_relaxation": {"source": "a calculated one from the Open Quantum Materials Database", "space_group": "Amm2", "cell": {"a": 4.446, "b": 5.545, "c": 9.593}, "sites": [["Nb", "2a", 0, 0, 0], ["Nb", "2b", 0.5, 0, 0.3352], ["Fe", "2a", 0, 0, 0.5042], ["Ir", "2b", 0.5, 0, 0.8295], ["Ir", "4d", 0, 0.2455, 0.7494], ["Ir", "4e", 0.5, 0.2425, 0.5819]]}}, "notes_on_the_results": {"notes": ["The NbIr₃ in the mixture lies 9 meV per atom below a measured form, which is in space group Pm-3m (COD 1538111)."]}, "run_times": {"relaxation_and_ground_state": ["The learned potential PET-OMat, first guess at the structure, which DFT may not use (8 atoms): 9 s on 4 vCPUs (AMD EPYC).", "r²SCAN single point, 4 runs (8 atoms): from 12 s (256 k-points, light settings) to 25 s (360 k-points, spin-polarised, light settings) on 4 vCPUs (AMD EPYC), summing to 74 s.", "r²SCAN single point, 7 runs (spin-polarised): from 15 s (16 atoms, 128 k-points, light settings) to 32 s (16 atoms, 378 k-points) on 16 vCPUs (AMD EPYC), summing to 2.4 min.", "r²SCAN relaxation, 3 runs (spin-polarised): from 22 s (8 atoms, 336 k-points, 6 steps) to 60 s (16 atoms, 180 k-points, 5 steps) on 16 vCPUs (AMD EPYC), summing to 1.8 min.", "r²SCAN single point with band energies (16 atoms, 378 k-points, bands at 192 k-points, spin-polarised): 76 s on 16 vCPUs (AMD EPYC).", "r²SCAN single point with density of states (16 atoms, 96 k-points, 768-point k-mesh for the density of states, spin-polarised): 36 s on 16 vCPUs (AMD EPYC).", "r²SCAN+SOC single point with density of states (16 atoms, 96 k-points, 768-point k-mesh for the density of states): 93 s on 16 vCPUs (AMD EPYC).", "Together these used 2.1 vCPU-hours."]}}